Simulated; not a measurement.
{"formula": "EuCrAmSnO6", "space_group": "F-43m", "property": "band gap", "method": {"name": "HSE06, without phonons or spin–orbit coupling", "program": "dft"}, "notes": ["HSE06 exaggerates a metal's splitting of the spins, and can make a half-metal of one that really has no such gap, or no moments.", "The calculation keeps the crystal's symmetry, so it could miss a gap that needs orbitals or charges to order, or atoms to pair.", "The remaining notes are on the crystal's structure and ground state.", "One compound that might be among its lowest competing phases, EuCr₄Am₃O₁₂ (structure by analogy, space group Pm, with 20 atoms in its primitive cell), went uncalculated, so the energy above the hull may be too low.", "Nearly all the compounds of Am from which the hull is built are copies of like elements' compounds, so a missing competing phase is likelier than usual.", "r²SCAN puts Eu's filled 4f levels too high, which narrows the gap of a compound of divalent Eu or closes it, and its volume can be 5% too small.", "A partly filled 5f shell has several states in r²SCAN, and a calculation can end in one that is up to 0.1 eV per atom above the lowest, with another gap and another ranking of the magnetic orders. In our tests against measurement, r²SCAN bound trivalent americium too weakly, by about 0.8 eV for each Am atom, and tetravalent by 0.4. So it can make americium divalent where it really isn't.", "The ground state's moments on americium are the spins alone, without the orbital moments that spin–orbit coupling brings. In trivalent americium, the usual kind, the orbital moment cancels the spin, so americium may really have no moment.", "r²SCAN puts the filled 5f levels of americium too high and the empty ones too low, which can close a gap, and then makes its magnetic order unreliable.", "r²SCAN+U can choose the wrong magnetic order, or give one to a crystal that really has none."], "caution": "Some of these results are doubtful; see the notes after them.", "structure": {"cell": {"a": 7.912}, "sites": [["Eu", "4a", 0, 0, 0], ["Cr", "4c", 0.25, 0.25, 0.25], ["Am", "4b", 0.5, 0.5, 0.5], ["Sn", "4d", 0.75, 0.75, 0.75], ["O", "24g", 0.0037, 0.25, 0.25]], "relaxed_in": "r²SCAN+U (U = 1 eV on Cr)", "starting_structure": "a guess, made by putting other elements into another crystal's structure, with its cell estimated from like compounds, by learned potentials and a fit to DFT's volumes"}, "values": {"band_gap_eV": 0.0, "gap_of_one_spin_eV": 3.65, "sizes_of_the_largest_moments_within_atomic_spheres_μB": {"Eu": 6.76, "Am": 5.92, "Cr": 2.39}}, "ground_state": {"method": "r²SCAN+U", "program": "dft", "energy_above_hull_meV_per_atom": 127, "band_gap_eV": 0.0, "band_gap_with_spin_orbit_eV": 0.0, "magnetic_order": "ferrimagnetic"}, "notes_on_the_results": {"notes": ["It is a half-metal in HSE06: the minority spin has a gap of 3.65 eV, with the Fermi level about 1.7 eV above the gap's lower edge.", "In r²SCAN+U it is a half-metal too.", "The remaining notes are on the crystal's structure and ground state.", "A distortion to a lower symmetry strains the crystal by up to 0.3%, which is averaged out in the structure that is given.", "The crystal comes out as a metal with its U, which suits insulators: a U favours moments, and an order of charges or orbitals that would open a gap can be missed."], "on_the_method": {"known_error": "In our tests HSE06 and r²SCAN disagreed on which magnets are half-metals, as on Co₂MnSi and Co₂FeSi, and we have no test of one spin's gap against measurement."}}, "run_times": {"this_property": ["HSE06 single point with band energies, 3 runs (10 atoms, 5×5×5 k-mesh, bands at 8 k-points, spin-polarised): 9.1 to 33 min each on 16 vCPUs (Intel Xeon), summing to 56 min.", "PBEsol+U single point, 5 runs (10 atoms, 3×3×3 k-mesh, spin-polarised): 13 to 52 s each on 4 vCPUs (Intel Xeon), summing to 2.1 min.", "PBEsol+U search for the lowest filling of the orbitals (10 atoms, 3×3×3 k-mesh, spin-polarised, light settings): 2.6 min on 4 vCPUs (Intel Xeon).", "HSE06 single point with band energies, with its SCF unconverged (10 atoms, 5×5×5 k-mesh, bands at 8 k-points, spin-polarised): 2.3 min on 16 vCPUs (Intel Xeon).", "Together these used 16 vCPU-hours."]}}